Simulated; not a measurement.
{"formula": "Sr4Al6O12(SO4)", "space_group": "I-43m", "property": "relaxed structure and formation energy", "method": {"name": "r²SCAN", "program": "dft", "known_error": "On oxides and halides in our tests, it missed measured formation enthalpies by 0.07 eV per atom and volumes by 1% on average. Its competing phases and elements may have used any of our builds. Put on one zero, their energies agreed within 0.13 meV per atom in nine of ten, but about one magnetic run in fifty ended in another state."}, "notes": ["A learned potential took the relaxation's first steps, and DFT finished it. No distortion of lower symmetry was looked for, except any that an order of spins or orbitals brings, so the crystal may be unstable against one.", "The hull is built from a list of measured and predicted phases of these elements, in the same method. Most of those were relaxed by a learned potential and then loosely by DFT, which in a few left the potential's cell as it was.", "A label such as O1 counts that element's sites, in the structure's order.", "A real form can lie above another if it is made at high pressure or temperature. DFT can also misrank two forms, as r²SCAN puts rutile above anatase, and hcp Co above bcc.", "The gap in r²SCAN is typically 20 to 30% too narrow, by our tests."], "structure": {"cell": {"a": 9.331}, "sites": [["Sr", "8c", 0.1966, 0.1966, 0.1966], ["Al", "12d", 0.25, 0.5, 0], ["S", "2a", 0, 0, 0], ["O", "8c", 0.4081, 0.4081, 0.4081], ["O", "24g", 0.153, 0.153, 0.454]], "relaxed_in": "r²SCAN", "before_relaxation": {"source": "a calculated one from the Open Quantum Materials Database", "space_group": "I-43m", "cell": {"a": 9.314}, "sites": [["Sr", "8c", 0.1948, 0.1948, 0.1948], ["Al", "12d", 0.25, 0.5, 0], ["S", "2a", 0, 0, 0], ["O", "8c", 0.4073, 0.4073, 0.4073], ["O", "24g", 0.1534, 0.1534, 0.4516]]}}, "values": {"formation_energy_eV_per_atom": -3.101, "energy_above_hull_meV_per_atom": 23, "cohesive_energy_eV_per_atom": 5.96, "band_gap_eV": 5.06, "gap_is_direct": true, "least_direct_gap_eV": 5.06, "density_g_per_cm3": 3.27, "volume_Å3_per_atom": 15.04, "magnetic_order": "none", "dimensions_of_bonding": 3, "is_polar": false, "nearest_neighbours_Å": {"S–O": 1.49, "Al–O": 1.74, "Sr–O": 2.47}, "neighbours": {"Sr": "10 O (3 at 2.47, 6 at 3.01 to 3.03 and 1 at 3.42 Å) and 6 Al at 3.41 Å", "Al": "4 O at 1.74 Å [AlO₄ tetrahedron, angles 106 to 117°]", "S": "4 O at 1.49 Å", "O1": "1 S at 1.49 Å and 4 Sr (3 at 3.03 and 1 at 3.42 Å)", "O2": "2 Al at 1.74 Å (142° apart) and 2 Sr at 2.47 and 3.01 Å"}, "shortest_distances_of_other_pairs_Å": {"Sr–S": 3.18, "Al–Al": 3.3}, "lowest_mixture_of_other_formulas": [{"formula": "SrAl2O4", "space_group": "P2_1", "share_of_atoms": 0.778, "formation_energy_eV_per_atom": -3.323, "structure_is_from": "the Materials Project"}, {"formula": "SrSO4", "space_group": "Pnma", "share_of_atoms": 0.222, "formation_energy_eV_per_atom": -2.422, "structure_is_from": "the Materials Project"}], "energy_above_that_mixture_meV_per_atom": 22}, "measured": ["Measured: volume 15.38 Å³/atom (diffraction)."], "notes_on_the_results": {"notes": ["Through its 10 O, Sr shares a face with 1 S, edges with 9 Sr and 6 Al, and a corner with 1 S. Through its 4 O, Al shares edges with 4 Sr, and corners with 4 Al (Al–O–Al 142°). Through its 4 O, S shares faces with 4 Sr, and corners with 4 Sr.", "The formation energy is relative to fcc Sr (ferromagnetic in r²SCAN, unlike the real metal; the moments lower that metal by about 8 meV per Sr atom), fcc Al, orthorhombic S₈ and O₂ molecules.", "The crystal lies 23 meV per atom above another structure of this formula, in space group Aem2. That structure has a formation energy of −3.124 eV per atom and 15.4 Å³ per atom, and is listed with 108 atoms in its primitive cell. On its own mesh of k-points, that structure's gap is 4.7 eV in r²SCAN.", "The relaxed crystal is itself among the listed phases, one from the Materials Project, and the Materials Project or the COD lists a sample in its space group.", "No moments survive from a start with parallel spins.", "The band gap is direct, at Γ. The valence bands are as high at a point near k = (0.4, 0, 0), to within 0.01 eV. Here k is in the reciprocal axes of the conventional cell."]}, "run_times": {"relaxation_and_ground_state": ["The learned potential PET-MAD, first guess at the structure, which DFT may not use (27 atoms): 14 s on 4 vCPUs (AMD EPYC).", "r²SCAN single point, 2 runs (27 atoms): 22 s (3×3×3 k-mesh, spin-polarised) and 22 s (5×5×5 k-mesh) on 4 vCPUs (AMD EPYC).", "r²SCAN relaxation (27 atoms, 3×3×3 k-mesh, 4 steps): 17 s on 4 vCPUs (AMD EPYC).", "r²SCAN single point with band energies (27 atoms, 3×3×3 k-mesh, bands at 22 k-points): 11 s on 16 vCPUs (AMD EPYC).", "r²SCAN single point with band energies (27 atoms, 3×3×3 k-mesh, bands at 9 k-points): 15 s on 4 vCPUs (AMD EPYC).", "Together these used 8.9 vCPU-minutes."]}}